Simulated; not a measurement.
{"formula": "MnSbSe4", "space_group": "C2/m", "property": "band gap", "method": {"name": "HSE06, without phonons or spin–orbit coupling", "program": "dft", "known_error": "In our tests HSE06 left no gap in two magnets that are measured to have one of about 1 eV or more."}, "notes": ["The calculation keeps the crystal's symmetry, so it could miss a gap that needs orbitals or charges to order, or atoms to pair.", "The remaining notes are on the crystal's structure and ground state.", "Without a U, r²SCAN+rVV10 can turn an insulating sulfide or selenide with moments into a metal, as r²SCAN did GaV₄S₈ in our tests, though most such metals had no gap in HSE06 either.", "r²SCAN+rVV10 can give a metal moments that are too large, or that the real one lacks, and can choose the wrong order."], "caution": "The crystal's structure or ground state is in some doubt; see the notes after the results.", "structure": {"cell": {"a": 12.089, "b": 3.7, "c": 6.517, "beta": 99.99}, "sites": [["Mn", "2a", 0, 0, 0], ["Sb", "2d", 0, 0.5, 0.5], ["Se", "4i", 0.129, 0, 0.3413], ["Se", "4i", 0.3804, 0, 0.1043]], "relaxed_in": "r²SCAN+rVV10", "starting_structure": "a calculated one from the Alexandria database"}, "values": {"band_gap_eV": 0.0}, "ground_state": {"method": "r²SCAN+rVV10", "program": "dft", "energy_above_hull_meV_per_atom": 39, "band_gap_eV": 0.0, "band_gap_with_spin_orbit_eV": 0.0, "magnetic_order": "antiferromagnetic", "kind_of_order_is_decided_in_this_method": false}, "notes_on_the_results": {"notes": ["The remaining notes are on the crystal's structure and ground state.", "The magnetic order is undecided, since the lowest states are too close to rank with confidence."]}, "run_times": {"this_property": ["HSE06 single point with band energies (12 atoms, 70 k-points, bands at 9 k-points, spin-polarised): 14 min on 16 vCPUs (AMD EPYC).", "HSE06 single point with band energies (12 atoms, 70 k-points, bands at 9 k-points, spin-polarised): 8.2 min on 32 vCPUs (AMD EPYC).", "PBEsol+U single point, 2 runs (12 atoms, 8 k-points, spin-polarised): 7 s each on 4 vCPUs (AMD EPYC).", "PBEsol+U search for the lowest filling of the orbitals (12 atoms, 8 k-points, spin-polarised, light settings): 22 s on 4 vCPUs (AMD EPYC).", "Together these used 8.2 vCPU-hours."]}}